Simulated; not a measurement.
{"formula": "Rb2KOBr", "space_group": "P4/mmm", "property": "orbital make-up of the electronic states", "method": {"name": "r²SCAN+rVV10, with Löwdin's projections of the states", "program": "our DFT code", "known_error": "In our tests on 61 crystals, our DFT code and VASP agreed within 0.05 eV on a centre and 1 point on a share nine times in ten, but another choice of orbitals often changes a share by 10 to 60% of itself, and typically moves a centre by 0.1 eV, or by 0.3 for an early metal's d and 0.7 for a metal's p."}, "notes": ["Our DFT code projects the states on free atoms' orbitals, made orthogonal by Löwdin's method, and our own script averages over energy, so counts and shares are approximate.", "A shell's centre is the mean energy of the middle 80% of its filled states, over all its element's atoms, and its marks are the means around their 10% and 90% points. Its count includes its share of the bonds, so a formally empty shell has one too.", "What a shell has below the lowest energy that is counted, as in the 2s bands of N, O and F, is left out, so its count can be short.", "Energies are from the valence-band top, and states are counted down to −12 eV, or −17 for Rb 4p and K 3p. A shell may have gaps between its marks, so its centre is a mean and needn't be a level. Weight in a distant band can pull a mark far out, and the centre too.", "The shares of the highest filled and the lowest empty state are means over any states that are degenerate with them. Those within 0.3 eV can differ, since a flatter band nearby can outweigh that state.", "These states are calculated without spin–orbit coupling, which would split Br 4p and Rb 4p."], "caution": "Some of these results are doubtful; see the notes after them.", "structure": {"cell": {"a": 5.447, "c": 5.132}, "sites": [["Rb", "2e", 0, 0.5, 0.5], ["K", "1a", 0, 0, 0], ["O", "1b", 0, 0, 0.5], ["Br", "1c", 0.5, 0.5, 0]], "relaxed_in": "r²SCAN+rVV10", "starting_structure": "a calculated one, made by putting other elements into a structure from the Materials Project or the Crystallography Open Database and relaxing it with the learned potential PET-OMat"}, "values": {"filled_shells": {"Rb 4p": {"electrons_per_atom": 6.0, "centre_eV": -11.69, "lower_mark_eV": -12.0, "upper_mark_eV": -11.2}, "K 3p": {"electrons_per_atom": 6.0, "centre_eV": -14.4, "lower_mark_eV": -14.6, "upper_mark_eV": -13.7}, "O 2p": {"electrons_per_atom": 5.4, "centre_eV": -0.62, "lower_mark_eV": -1.0, "upper_mark_eV": -0.2}, "Br 4p": {"electrons_per_atom": 5.7, "centre_eV": -4.3, "lower_mark_eV": -4.4, "upper_mark_eV": -4.2}}, "shares_within_0.3_eV_of_the_valence_band_top_percent": {"O 2p": 92, "the rest": 8}, "shares_within_0.3_eV_of_the_conduction_band_bottom_percent": {"O 2p": 2, "Br 4p": 1, "the rest": 96}, "shares_of_the_highest_filled_state_percent": {"O 2p": 94, "the rest": 6}, "shares_of_the_lowest_empty_state_percent": {"the rest": 100}}, "ground_state": {"method": "r²SCAN+rVV10", "program": "our DFT code", "energy_above_hull_meV_per_atom": 30, "magnetic_order": "none"}, "notes_on_the_results": {"notes": ["The highest energy at which Rb 4p holds most of the states is −11.03 eV, and the next band begins 6.45 eV above that. The highest energy at which K 3p holds most of the states is −13.53 eV, and the next band begins 1.30 eV above that.", "The rest of the states lies in shells that aren't named, such as most elements' outer s, or in no orbital, as between the atoms. At the conduction-band bottom it is so large that the named shells are a poor description. Most metals' empty p shells aren't projected on, so their neighbours' counts and shares take in part of that weight.", "The remaining notes are on the crystal's structure and ground state.", "The crystal's relaxation began in space group Amm2 with 5 atoms in the primitive cell, and ended within 0.03 Å of the higher symmetry of space group P4/mmm.", "At its size, the gap in r²SCAN+rVV10 is typically 20 to 40% too narrow, by our tests, and can be under half the real one."]}, "run_times": {"this_property": ["Our DFT code, r²SCAN+rVV10 single point with density of states (5 atoms, 6×6×6 k-mesh, 1,100-point k-mesh for the density of states): 14 s on 16 vCPUs (Intel Xeon)."]}}